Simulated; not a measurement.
{"formula": "MgMn5O8", "space_group": "I-4m2", "property": "Bader charges", "method": {"name": "r²SCAN+U (U = 1.7 eV on Mn), with Bader's analysis of the density", "program": "our DFT code", "known_error": "In our tests on over 100 crystals, our DFT code's and VASP's mean charges of an element differed by 0.01 e in the median, and by about 0.3 e at most, in perchlorates, where our DFT code's match a calculation with all the electrons."}, "notes": ["Sites are numbered by element in the order of the structure's list, and are given only where an element's atoms differ by 0.05 e or more.", "A Bader charge is not an oxidation state: in a salt it's usually smaller, and in an alloy it also counts how the atoms share the space.", "Our own script averages the atoms' charges, and gives any maximum of the density on a bond between two like atoms of a non-metal or metalloid to those atoms.", "The remaining notes are on the crystal's structure and ground state.", "In our tests on oxides, the gap in r²SCAN with a U missed measured ones by 0.5 eV on average, and was about as often too wide as too narrow.", "r²SCAN+U can choose the wrong magnetic order, or give one to a crystal that really has none."], "caution": "The crystal's structure or ground state is in some doubt; see the notes after the results.", "values": {"mean_charges_e": {"Mg": 1.75, "Mn": 1.75, "O": -1.31}, "charges_of_unlike_sites_e": {"Mn1": 1.52, "Mn2": 1.81, "O1": -1.28, "O2": -1.35}, "mean_basin_volumes_Å3": {"Mg": 5.4, "Mn": 8.8, "O": 13.3}}, "structure": {"cell": {"a": 5.754, "c": 9.415}, "sites": [["Mg", "2a", 0, 0, 0], ["Mn", "2c", 0, 0.5, 0.25], ["Mn", "8i", 0.2512, 0, 0.3757], ["O", "8i", 0.2221, 0, 0.6172], ["O", "8i", 0.2741, 0, 0.129]], "relaxed_in": "r²SCAN+U (U = 1.7 eV on Mn)", "starting_structure": "a calculated one from the Materials Project"}, "ground_state": {"method": "r²SCAN+U", "program": "our DFT code", "energy_above_hull_meV_per_atom": 2, "magnetic_order": "ferrimagnetic", "kind_of_order_is_decided_in_this_method": false}, "notes_on_the_results": {"notes": ["The remaining notes are on the crystal's structure and ground state.", "The magnetic order is undecided, since most of the net moment is that of Mn spins, alone or in chains or layers, on which the other spins' couplings largely cancel, and no order was obtained that differs only in that these alternate.", "In its magnetic order, a distortion strains the crystal by up to 0.4% and shifts atoms by up to 0.01 Å, which is averaged out in the structure that is given."]}, "run_times": {"this_property": ["Our DFT code, r²SCAN+U single point with Bader charges (14 atoms, 256 k-points, spin-polarised): 47 s on 16 vCPUs (AMD EPYC)."]}}